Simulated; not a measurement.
{"formula": "Rh3InSnSe2", "space_group": "R-3m", "property": "Mössbauer parameters", "of": {"nucleus": "119Sn"}, "method": {"name": "r²SCAN", "program": "dft", "known_error": "In our tests its isomer shifts missed 27 measured ones by 0.12 mm/s on average, and its splittings were typically a quarter off, and too large for tin(II)."}, "notes": ["The parameters are for atoms at rest. Velocities are for the γ ray of 23.87 keV. The splitting has the sign of eQVzz, for the excited level's tabulated quadrupole moment Q of −132 mb (Stone, IAEA, INDC(NDS)-0833, 2021).", "The isomer shift is against CaSnO₃ or SnO₂, from the density at the nucleus by a straight line that is fitted to the measured shifts of 27 sites. How well it ranks similar crystals hasn't been tested.", "Spin–orbit coupling is left out, which can move the gradients at and beside In and Sn. In our tests it moved some heavy elements' by next to nothing, and Bi's in Bi₂Se₃ by over half."], "values": {"sites": {"Sn": {"isomer_shift_mm_per_s": 2.1, "quadrupole_splitting_mm_per_s": 2.28, "Vzz_1e21_V_per_m2": -27.5, "asymmetry": 0, "Vzz_axis": "along c"}}}, "structure": {"cell": {"a": 5.733, "c": 13.841}, "sites": [["Rh", "9d", 0.5, 0, 0.5], ["In", "3b", 0, 0, 0.5], ["Sn", "3a", 0, 0, 0], ["Se", "6c", 0, 0, 0.2909]], "relaxed_in": "r²SCAN", "starting_structure": "a calculated one, made by putting other elements into a structure from the Materials Project or the Crystallography Open Database and relaxing it with the learned potential PET-OMat"}, "ground_state": {"method": "r²SCAN", "program": "dft", "energy_above_hull_meV_per_atom": 27, "magnetic_order": "none"}, "notes_on_the_results": {"notes": ["By Löwdin's projections, Sn's valence shell holds 1.52 s and 2.36 p electrons, of which the p orbital along the axis of Vzz holds 1.00 electrons, and the two across it 0.68 each on average. These counts move charge from anions to cations, so they compare only between sites with like neighbours, and to about 0.03 electron. In our tests such counts followed large changes of a gradient, but not always those of about 10%. In a few test crystals an s electron was worth about +3.6 mm/s of shift, and a p electron −0.4."]}, "run_times": {"this_property": ["r²SCAN single point with electric field gradients (7 atoms, 15×15×15 k-mesh): 14 s on 16 vCPUs (AMD EPYC).", "r²SCAN single point with electric field gradients (7 atoms, 11×11×11 k-mesh): 17 s on 4 vCPUs (AMD EPYC).", "r²SCAN single point (7 atoms, 9×9×9 k-mesh): 20 s on 4 vCPUs (AMD EPYC).", "Together these used 6.2 vCPU-minutes."]}}